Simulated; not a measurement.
{"formula": "Ba2PbTe3", "space_group": "Immm", "property": "spin–orbit splittings at the band edges", "method": {"name": "r²SCAN with spin–orbit coupling", "program": "dft", "known_error": "In our tests on 11 semiconductors with no atom heavier than tellurium, r²SCAN's split-off energies were typically 5% under the measured ones (in Carrier and Wei, arXiv:cond-mat/0403409), while its gaps are usually too narrow, and its spin splittings have had only one test against measurement (Sakano et al., arXiv:1205.3005)."}, "notes": ["The bands, and so the gap, were made self-consistent with spin–orbit coupling, with no atom moved.", "The crystal has an inversion, which with time reversal keeps every level twofold, so no band's spins are split.", "Coordinates of k are in the reciprocal axes of the conventional cell.", "The remaining notes are on the crystal's structure and ground state.", "Without spin–orbit coupling, the gap in r²SCAN+rVV10 of a compound of Pb, Bi or Po can be far wider than the real one, as it is in PbTe and Bi₂Te₃.", "With spin–orbit coupling a gap in r²SCAN+rVV10 is usually too narrow, so it needn't be nearer the real one than the gap without."], "structure": {"cell": {"a": 4.839, "b": 6.863, "c": 14.536}, "sites": [["Ba", "4i", 0, 0, 0.3323], ["Pb", "2a", 0, 0, 0], ["Te", "2d", 0.5, 0, 0.5], ["Te", "4j", 0.5, 0, 0.1568]], "relaxed_in": "r²SCAN+rVV10", "starting_structure": "a calculated one from the Alexandria database"}, "values": {"r²SCAN_gap_without_the_coupling_eV": 1.92, "r²SCAN_gap_with_the_coupling_eV": 1.48, "valence_top_at": "near k = (0.06, 0, 0.08)", "conduction_bottom_at": "zone-boundary point k = (0.5, 0.5, 0)", "valence_spin_splitting_meV": 0, "valence_spin_splitting_coefficient_α_eV_Å": 0, "conduction_spin_splitting_meV": 0, "conduction_spin_splitting_coefficient_α_eV_Å": 0}, "ground_state": {"method": "r²SCAN+rVV10", "program": "dft", "energy_above_hull_meV_per_atom": 32, "magnetic_order": "none"}, "notes_on_the_results": {"notes": ["Without the coupling, the valence edge at Γ has three levels within 149 meV. With it, the second pair of levels there lies 71 meV lower than the first, and the third 517 meV lower. The closest fit to one threefold level has a split-off energy of 469 meV. That doesn't count as a value, since without the coupling another level lies 386 meV lower, and the coupling here may be strong enough to mingle the two.", "Without the coupling, the conduction edge at the zone-boundary point k = (0.5, 0.5, 0) has three levels within 1.86 eV. With it, the second pair of levels there lies 1.82 eV higher than the first, and the third 2.33 eV higher. The closest fit to one threefold level has a split-off energy of 1.09 eV. That doesn't count as a value, since levels so far apart may be unrelated, and fit by chance."]}, "run_times": {"this_property": ["r²SCAN single point, 2 runs (6 atoms): 10 s (48 k-points) and 19 s (160 k-points) on 4 vCPUs (Intel Xeon).", "r²SCAN single point with band energies, 3 runs (6 atoms, 48 k-points): from 14 s (bands at 15 k-points) to 23 s (bands at 63 k-points) on 4 vCPUs (Intel Xeon), summing to 54 s.", "r²SCAN+SOC single point with band energies (6 atoms, 48 k-points, with a search for the band edges over many further k-points): 18 s on 16 vCPUs (Intel Xeon).", "Together these used 10 vCPU-minutes."]}}